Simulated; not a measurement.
{"formula": "Zr3CN2", "space_group": "P-3m1", "property": "surface energy and work function", "of": {"face": "(1 0 -1 1)", "terminations": ["Zr, with C at 0.45 Å beneath it as cut", "N, with Zr at 0.46 Å and N at 0.92 Å beneath it as cut"]}, "method": {"name": "r²SCAN on a slab", "program": "dft", "known_error": "In our r²SCAN tests, work functions were 0.2 eV too low on average and up to 0.7 (37 faces of 16 crystals), and five elements' mean surface energies within 21% of measurement; compounds' are untested."}, "notes": ["The surface stress is rough: in our test on one face of a metal, it went from 0.8 to 1.9 N/m with the mesh and the thickness.", "The cut breaks 39.5 Zr–Zr (3.25 to 3.29 Å), 17.9 Zr–N (2.29 to 2.35 Å) and 7.2 Zr–C (2.31 Å) bonds per nm², for the two new faces together.", "The slab's two sides differ, so its energy and stress are their means, and any pair of numbers is in the order of the terminations.", "The slab is bare and stoichiometric. A learned potential (PET-OMat) chose its cut and starting positions, from which r²SCAN relaxed it, with its middle held. A reconstruction may have been missed, and no other thickness was tried."], "caution": "The crystal's structure or ground state is in some doubt; see the notes after the results.", "structure": {"cell": {"a": 3.274, "c": 8.022}, "sites": [["Zr", "1a", 0, 0, 0], ["Zr", "2d", "1/3", "2/3", 0.3354], ["C", "1b", 0, 0, 0.5], ["N", "2d", "1/3", "2/3", 0.8393]], "relaxed_in": "r²SCAN", "starting_structure": "a calculated one, made by putting other elements into a structure from the Materials Project or the Crystallography Open Database and relaxing it with the learned potential PET-OMat", "slab": {"atoms": 30, "thickness_A": 13.4, "surface_cell": {"a": 3.27, "b": 8.66, "gamma": 79.1}}}, "values": {"mean_surface_energy_J_per_m2": 2.21, "work_function_eV": [2.96, 3.28], "mean_tensile_surface_stress_averaged_over_directions_N_per_m": 0.8, "outer_atoms_move_out_from_slab_middle_A": [{"Zr": -0.18}, {"N": -0.25}]}, "ground_state": {"method": "r²SCAN", "program": "dft", "energy_above_hull_meV_per_atom": 14, "magnetic_order": "none"}, "notes_on_the_results": {"notes": ["Another cut of this face gives 2.12 J/m², as the mean of its two sides.", "Another cut of this face gives 2.22 J/m².", "The remaining notes are on the crystal's structure and ground state.", "The crystal lies 14 meV per atom above another structure of this formula, one from Alexandria in space group Immm."]}, "run_times": {"this_property": ["The learned potential PET-OMat, first guess at the structure, which DFT may not use (6 atoms): 6 s on 4 vCPUs (Intel Xeon).", "The learned potential PET-OMat, screening and relaxations of candidate slabs, 3 runs (at most 112 atoms): from 21 s (1 face) to 2.0 min (14 faces) on 16 vCPUs, summing to 3.1 min.", "r²SCAN relaxation in a fixed cell (30 atoms, 44 k-points, cell with vacuum, 6 steps): 2.4 min on 4 vCPUs (Intel Xeon Platinum 8488C).", "r²SCAN relaxation in a fixed cell, 5 runs (cell with vacuum): from 9 s (12 atoms, 121 k-points, 5 steps) to 3.0 min (60 atoms, 30 k-points, 7 steps) on 16 vCPUs (AMD EPYC), summing to 6.6 min.", "r²SCAN single point, 5 runs: from 13 s (6 atoms, 2,601 k-points) to 62 s (6 atoms, 2,856 k-points) on 4 vCPUs, summing to 3.6 min.", "r²SCAN single point, 6 runs: from 22 s (12 atoms, 1,530 k-points) to 94 s (60 atoms, 63 k-points, cell with vacuum) on 16 vCPUs (AMD EPYC), summing to 5.4 min.", "Together these used 4.4 vCPU-hours.", "These runs were for 6 cuts of its faces together."]}}